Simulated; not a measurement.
{"material": "amorphous SiO₂/largely crystalline HfO₂ with an oxide layer of 75% Nb and 25% Y", "family": "dipole layers between amorphous silica and largely crystalline hafnia", "design": {"dopant": "Y", "codopant": "Nb", "share": 75}, "added_cations_1e14_per_cm2": {"Nb": 5.44, "Y": 1.81}, "method": "Learned potentials made this structure. NEP89 quenched the two films, and PET-MAD relaxed them, and then, with every mass set to 25 u, melted the middle of the stack at 5000 K, held it at 3200 K for 4.5 ps, cooled it to 1400 K in 9 ps and then to 100 K, and relaxed it. r²SCAN at 500 eV (PAW, Γ point, dipole correction) then relaxed it for up to 12 steps, towards 0.12 eV/Å. Atoms tagged 0 stayed where the potentials put them, and those tagged 2 moved as one body. The undoped stacks' and crystalline oxides' values were calculated beforehand in the DFT code, with the same PAW files. A threshold shift is the vacuum step of a blank, which is the same stack with a layer of HfO₂, less this stack's.", "check_against_measurements": "This method missed its check: for six elements, differences between mean shifts were 0.32 V off, where 0.25 was allowed and predicting no change gives 0.44. That supports a large change's direction, and not its size. The other quantities are unchecked. No measured shift was compared for Nb. Measured with Y alone, in other stacks: −0.14 V for 0.1 nm of its oxide, and −0.22 V for 0.7 nm (Zheng et al., IEEE Transactions on Electron Devices, 2022).", "limits": "There is no silicon channel, gate metal or fixed charge, and the layer was put at the interface by hand. The potentials have no explicit long-range electrostatics. PET-MAD's energies favour large dipoles more than r²SCAN's do, so it probably exaggerates differences between layers. The slab's free faces can set its gap. The melt's height is fixed by an assumed volume for each oxide, which the added thickness mostly repeats.", "note": "This is one small glass. Its step scatters from glass to glass by 0.6 to 1.2 V, depending on the layer, so only the mean of many is a prediction. A state's shares are as the DFT code divides it among the atoms, and another division would give other shares.", "zero_of_the_shifts": "The blank only adds HfO₂ to HfO₂, which should shift nothing, yet its vacuum step lies 0.26 ± 0.05 V from that of the stack with no layer, for an unknown cause. So the zero of these shifts is unsure by about that much, and those from the blank were mostly more negative than the measured ones. This layer's mean shift is negative from the blank and positive from the stack with no layer, so the calculation doesn't show which way it moves a threshold.", "threshold_shift_of_all_cells_V": {"mean": -0.268, "standard_error": 0.062, "cells": 126, "mean_from_the_stack_with_no_layer": 0.007}, "r2SCAN": {"vacuum_step_hafnia_less_silica_eV": -0.632, "slab_gap_eV": 2.894, "highest_filled_state_shares": {"O": 0.94, "Si": 0.0, "Hf": 0.05, "Nb": 0.01, "Y": 0.0}, "lowest_empty_state_shares": {"O": 0.32, "Si": 0.02, "Hf": 0.01, "Nb": 0.65, "Y": 0.0}, "threshold_shift_V": -1.753, "largest_force_left_eV_per_angstrom": 0.109, "dopants": {"Nb": {"effective_coordination_number": 4.03, "oxygen_bond_angstrom": 1.875, "share_of_its_oxygens_on_Si": 0.27, "share_of_its_oxygens_on_Hf": 0.58}, "Y": {"effective_coordination_number": 5.4, "oxygen_bond_angstrom": 2.237, "share_of_its_oxygens_on_Si": 0.25, "share_of_its_oxygens_on_Hf": 0.58}}, "Si_O_Si_bridges": 43, "oxygens_on_one_Si": 10, "O_O_bonds": 0}, "structure_from_the_learned_potentials": {"cell_angstrom": [10.5, 10.5, 30.0], "elements": "O Si Si Si O O O Si O O O Si Si O Si O Si Si Si O Si O O Si O O O Si Si O O O O O Si O O Si O O Si O O O O Si O O Si O O O O Si O Si O O O Si Si O O Si O O O O O O O O Hf O O Hf O O O O Hf O O Hf Hf O Hf O O O Hf O Hf O O O O O Hf O Hf O O O Hf O O Hf O O Hf Hf O O Hf O O O O Hf Hf O O O O Hf O Hf O O Hf O O O Hf O O O Hf O Hf O O Hf O O O O O O Nb O O Nb O O O Nb O O O Nb O Y Y O O Nb Nb O", "tags": "11100011111001000110111001011001110001011000001100101011000001110010000121212211121221122211111221212111221211112122221122111122221211222222112111111111111111111111111111", "positions_angstrom": [[3.364, 3.21, 12.226], [3.986, 4.439, 11.395], [6.397, 7.381, 9.255], [1.159, 3.825, 6.072], [6.919, 7.622, 6.088], [6.469, 1.469, 6.31], [10.145, 4.199, 10.031], [9.139, 3.647, 11.173], [9.458, 3.09, 15.039], [9.642, 1.57, 20.558], [9.882, 9.662, 15.406], [8.874, 3.632, 6.398], [10.361, 4.846, 8.573], [3.952, 1.877, 14.387], [3.841, 4.795, 5.876], [1.033, 4.197, 7.659], [7.846, 0.888, 6.987], [8.129, 1.0, 10.11], [5.757, 9.698, 11.262], [4.77, 3.497, 5.477], [6.845, 5.738, 11.757], [10.041, 3.202, 12.403], [1.694, 10.353, 10.55], [8.081, 8.376, 6.972], [1.217, 0.791, 8.309], [8.298, 4.916, 11.84], [1.856, 8.238, 7.49], [10.33, 9.902, 13.866], [0.473, 10.486, 9.499], [8.982, 2.022, 6.691], [10.392, 9.069, 8.942], [5.416, 5.032, 12.033], [5.671, 8.469, 10.196], [0.577, 6.872, 11.569], [2.26, 1.358, 7.206], [3.602, 4.779, 7.475], [3.718, 9.927, 8.7], [10.316, 2.435, 13.802], [2.317, 4.683, 5.284], [8.079, 2.565, 10.596], [2.95, 2.975, 13.782], [7.567, 8.204, 8.531], [1.594, 2.268, 6.058], [10.159, 4.002, 5.446], [4.715, 6.122, 5.555], [6.066, 3.047, 6.36], [2.865, 5.542, 11.051], [7.029, 0.17, 10.976], [0.318, 7.854, 7.966], [0.245, 6.421, 8.739], [9.712, 0.646, 10.269], [8.157, 9.908, 6.431], [1.413, 2.521, 14.037], [4.162, 3.597, 8.418], [6.446, 9.998, 15.152], [2.247, 6.945, 11.57], [7.372, 3.883, 5.836], [3.384, 2.216, 8.019], [7.768, 0.681, 8.572], [3.17, 9.232, 7.323], [5.41, 7.195, 6.564], [4.329, 3.821, 9.965], [6.928, 6.225, 10.229], [3.119, 9.658, 10.217], [5.585, 6.609, 8.079], [2.811, 0.039, 6.43], [4.241, 10.341, 11.178], [9.612, 7.793, 6.845], [8.996, 4.578, 7.72], [4.389, 8.449, 6.632], [5.712, 3.369, 7.932], [8.481, 1.135, 16.784], [4.291, 0.019, 24.287], [1.061, 9.184, 17.457], [5.763, 0.02, 22.902], [5.732, 8.833, 19.328], [2.998, 8.777, 24.66], [8.283, 7.018, 22.708], [5.174, 1.574, 17.5], [9.603, 8.846, 20.931], [0.824, 2.072, 19.455], [8.286, 3.519, 22.709], [9.371, 9.851, 18.7], [4.291, 3.52, 24.29], [6.875, 5.272, 23.194], [7.608, 2.776, 18.659], [3.091, 8.818, 17.338], [5.758, 7.021, 22.9], [0.192, 1.769, 24.71], [0.191, 8.771, 24.713], [3.118, 10.486, 20.597], [1.868, 5.346, 20.986], [8.371, 10.47, 20.544], [1.428, 0.099, 19.534], [5.07, 7.505, 14.675], [3.037, 0.021, 22.702], [5.439, 8.768, 24.716], [7.491, 7.392, 15.81], [9.543, 3.519, 24.291], [4.45, 5.454, 20.786], [1.624, 5.274, 23.188], [4.444, 1.596, 20.527], [10.079, 6.214, 14.143], [9.381, 8.78, 13.052], [1.628, 1.772, 23.187], [0.507, 7.023, 22.898], [2.283, 3.457, 19.078], [6.878, 1.77, 23.196], [0.541, 1.543, 17.46], [1.928, 5.163, 16.826], [8.396, 7.112, 20.541], [8.446, 3.359, 20.464], [5.763, 3.521, 22.903], [7.745, 5.221, 20.917], [1.627, 8.772, 23.186], [0.512, 0.021, 22.897], [0.189, 5.271, 24.713], [5.436, 5.271, 24.716], [10.01, 6.867, 19.339], [3.548, 3.633, 20.608], [9.541, 7.02, 24.29], [8.289, 0.014, 22.71], [3.977, 9.967, 18.782], [1.86, 8.692, 21.1], [2.008, 1.88, 21.128], [0.56, 8.676, 19.476], [3.035, 3.522, 22.706], [9.546, 0.018, 24.289], [8.249, 5.272, 24.664], [8.252, 1.772, 24.665], [5.194, 1.0, 15.647], [2.995, 5.276, 24.659], [2.81, 8.086, 10.523], [7.107, 1.813, 21.026], [6.876, 8.77, 23.193], [3.031, 7.03, 22.704], [0.51, 3.522, 22.898], [2.999, 1.773, 24.659], [4.288, 7.022, 24.288], [5.439, 1.77, 24.716], [3.259, 6.958, 20.706], [4.839, 5.38, 16.576], [8.249, 8.77, 24.666], [6.509, 6.359, 17.182], [5.159, 3.645, 19.293], [6.776, 0.017, 19.185], [7.355, 6.911, 12.803], [10.1, 3.791, 19.412], [5.746, 9.175, 12.764], [2.787, 7.178, 13.031], [6.615, 8.293, 14.395], [4.96, 7.824, 17.708], [3.145, 4.478, 14.361], [8.06, 2.973, 16.381], [4.429, 8.653, 20.825], [2.735, 7.583, 15.732], [7.107, 7.22, 18.936], [9.54, 6.904, 12.7], [9.825, 0.915, 13.528], [6.607, 2.597, 15.405], [1.371, 9.71, 13.59], [3.221, 5.744, 15.751], [7.089, 8.726, 21.03], [1.043, 5.332, 18.838], [3.323, 8.988, 13.943], [7.73, 4.762, 16.948], [2.277, 7.353, 18.905], [10.042, 0.049, 17.074], [5.866, 1.977, 19.179], [3.743, 10.072, 15.898]]}, "structure_after_r2SCAN": {"cell_angstrom": [10.5, 10.5, 30.0], "elements": "O Si Si Si O O O Si O O O Si Si O Si O Si Si Si O Si O O Si O O O Si Si O O O O O Si O O Si O O Si O O O O Si O O Si O O O O Si O Si O O O Si Si O O Si O O O O O O O O Hf O O Hf O O O O Hf O O Hf Hf O Hf O O O Hf O Hf O O O O O Hf O Hf O O O Hf O O Hf O O Hf Hf O O Hf O O O O Hf Hf O O O O Hf O Hf O O Hf O O O Hf O O O Hf O Hf O O Hf O O O O O O Nb O O Nb O O O Nb O O O Nb O Y Y O O Nb Nb O", "tags": "11100011111001000110111001011001110001011000001100101011000001110010000121212211121221122211111221212111221211112122221122111122221211222222112111111111111111111111111111", "positions_angstrom": [[3.784, 3.166, 12.365], [4.198, 4.412, 11.444], [6.459, 7.316, 9.268], [1.159, 3.825, 6.072], [6.919, 7.622, 6.088], [6.469, 1.469, 6.31], [10.208, 4.145, 10.014], [9.272, 3.554, 11.199], [9.884, 3.067, 15.03], [10.308, 1.482, 20.847], [10.43, 9.67, 15.677], [8.874, 3.632, 6.398], [10.361, 4.846, 8.573], [4.293, 1.861, 14.61], [3.841, 4.795, 5.876], [1.033, 4.197, 7.659], [7.846, 0.888, 6.987], [8.168, 0.96, 10.113], [5.841, 9.612, 11.332], [4.77, 3.497, 5.477], [7.084, 5.729, 11.722], [10.226, 3.038, 12.367], [1.746, 10.282, 10.545], [8.081, 8.376, 6.972], [1.217, 0.791, 8.309], [8.474, 4.838, 11.878], [1.856, 8.238, 7.49], [10.699, 9.825, 14.089], [0.519, 10.461, 9.509], [8.982, 2.022, 6.691], [10.392, 9.069, 8.942], [5.643, 5.05, 11.981], [5.763, 8.326, 10.316], [0.805, 6.872, 11.706], [2.26, 1.358, 7.206], [3.602, 4.779, 7.475], [3.718, 9.927, 8.7], [10.663, 2.354, 13.78], [2.317, 4.683, 5.284], [8.152, 2.515, 10.638], [3.326, 2.944, 13.912], [7.567, 8.204, 8.531], [1.594, 2.268, 6.058], [10.159, 4.002, 5.446], [4.715, 6.122, 5.555], [6.066, 3.047, 6.36], [3.018, 5.481, 11.214], [7.101, 0.088, 10.971], [0.318, 7.854, 7.966], [0.245, 6.421, 8.739], [9.756, 0.62, 10.269], [8.157, 9.908, 6.431], [1.762, 2.49, 13.967], [4.162, 3.597, 8.418], [6.835, 9.954, 15.194], [2.472, 6.938, 11.662], [7.372, 3.883, 5.836], [3.384, 2.216, 8.019], [7.768, 0.681, 8.572], [3.17, 9.232, 7.323], [5.41, 7.195, 6.564], [4.347, 3.807, 9.968], [7.146, 6.168, 10.168], [3.188, 9.6, 10.236], [5.585, 6.609, 8.079], [2.811, 0.039, 6.43], [4.335, 10.253, 11.185], [9.612, 7.793, 6.845], [8.996, 4.578, 7.72], [4.389, 8.449, 6.632], [5.712, 3.369, 7.932], [9.192, 1.214, 17.04], [5.02, -0.074, 24.568], [1.689, 9.134, 17.723], [6.493, -0.073, 23.183], [6.412, 8.735, 19.562], [3.728, 8.684, 24.94], [9.013, 6.926, 22.989], [5.907, 1.409, 17.675], [10.269, 8.77, 21.192], [1.486, 1.986, 19.757], [9.016, 3.426, 22.99], [10.01, 9.824, 18.97], [5.02, 3.427, 24.571], [7.604, 5.18, 23.474], [8.217, 2.753, 18.976], [3.728, 8.733, 17.601], [6.488, 6.928, 23.181], [0.921, 1.676, 24.991], [0.921, 8.678, 24.993], [3.812, 10.396, 20.87], [2.571, 5.26, 21.264], [9.026, 10.396, 20.823], [2.109, 0.009, 19.828], [5.468, 7.416, 14.72], [3.767, -0.072, 22.982], [6.168, 8.676, 24.996], [7.874, 7.34, 15.84], [10.272, 3.426, 24.571], [5.144, 5.354, 20.999], [2.354, 5.181, 23.469], [5.143, 1.495, 20.784], [10.269, 6.002, 14.203], [9.661, 8.685, 13.397], [2.358, 1.679, 23.468], [1.236, 6.93, 23.178], [2.926, 3.369, 19.362], [7.608, 1.677, 23.476], [1.246, 1.467, 17.752], [2.574, 5.052, 17.124], [9.046, 7.021, 20.788], [9.107, 3.273, 20.752], [6.492, 3.428, 23.184], [8.405, 5.143, 21.208], [2.357, 8.679, 23.466], [1.241, -0.072, 23.177], [0.919, 5.178, 24.993], [6.166, 5.178, 24.997], [10.675, 6.789, 19.623], [4.22, 3.53, 20.863], [10.27, 6.928, 24.57], [9.018, -0.079, 22.99], [4.628, 9.863, 19.035], [2.55, 8.599, 21.374], [2.713, 1.794, 21.399], [1.225, 8.606, 19.771], [3.765, 3.429, 22.986], [10.275, -0.075, 24.57], [8.979, 5.18, 24.944], [8.981, 1.679, 24.945], [5.636, 0.967, 15.809], [3.725, 5.183, 24.94], [2.919, 8.017, 10.499], [7.78, 1.716, 21.301], [7.606, 8.677, 23.474], [3.761, 6.937, 22.984], [1.24, 3.43, 23.178], [3.729, 1.68, 24.939], [5.017, 6.929, 24.569], [6.169, 1.677, 24.996], [3.951, 6.862, 20.979], [5.444, 5.335, 16.695], [8.979, 8.677, 24.947], [7.102, 6.305, 17.344], [5.711, 3.511, 19.434], [7.426, -0.074, 19.451], [7.609, 6.918, 12.749], [10.767, 3.715, 19.729], [5.897, 9.182, 12.865], [3.124, 7.239, 13.059], [6.985, 8.25, 14.434], [5.604, 7.752, 17.905], [3.493, 4.438, 14.534], [8.584, 2.896, 16.431], [5.124, 8.552, 21.069], [3.266, 7.483, 15.978], [7.781, 7.133, 19.121], [9.779, 6.85, 12.829], [10.187, 0.812, 13.656], [7.129, 2.447, 15.472], [1.714, 9.604, 13.711], [3.772, 5.651, 15.962], [7.764, 8.627, 21.276], [1.702, 5.248, 19.145], [3.676, 8.92, 14.167], [8.252, 4.659, 17.061], [2.937, 7.285, 19.173], [10.716, 0.006, 17.364], [6.532, 1.888, 19.394], [4.237, 10.002, 16.121]]}, "run_times": ["melt and quench of 2 cells with the learned potential PET-MAD, 64 runs (170 atoms): 3,307 to 7,091 s each on 4 vCPUs (AMD EPYC, Intel Xeon).", "r²SCAN relaxation, 127 runs (170 atoms): 112 to 1,051 s each on 16 vCPUs (AMD EPYC, Intel Xeon).", "HSE06 single point, 4 runs (170 atoms): 429 to 949 s each on 16 vCPUs (AMD EPYC, Intel Xeon)."]}